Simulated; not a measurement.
{"formula": "Ge3SeS2", "space_group": "P2_1/m", "property": "point defect", "of": {"defect": "Se on Ge's site", "site": ["Ge", "2e", 0.3393, 0.25, 0.8312]}, "method": {"name": "HSE06 supercell at one k-point, with the atoms held where r²SCAN+rVV10 left them after a search in PBEsol, and corrected for its size", "program": "VASP 6.6.1, with our DFT code for the band gap and the permittivities, and pydefect 0.10.1 for the correction"}, "notes": ["Charges from +2 to −2 were calculated, in a supercell of 72 atoms whose images lie 11.6 Å apart. There, at one mean-value k-point, away from Γ, VASP relaxed 20 defect structures with PBEsol, and then, with r²SCAN+rVV10, the best at each charge that the defect held. A relaxation stops, often at its first step in the second functional, once it is predicted to gain under 4 meV more in the first or 8 meV in the second, and that gain is counted. One that runs out of steps may have up to 50 meV left. The size correction (after Kumagai and Oba) uses a static permittivity of 18 to 32 by axis. Of three sites it is on the one that is lowest at a charge of +2, by 0.05 and 0.22 eV in PBEsol. Its other charges were started only there, and on another site its levels may differ.", "Only the nearest neighbours are listed, so longer bonds may be left out."], "caution": "Some of these results are doubtful; see the notes after them.", "structure": {"cell": {"a": 5.785, "b": 3.664, "c": 12.435, "beta": 98.87}, "sites": [["Ge", "2e", 0.1215, 0.25, 0.1519], ["Ge", "2e", 0.255, 0.25, 0.4931], ["Ge", "2e", 0.3393, 0.25, 0.8312], ["Se", "2e", 0.5227, 0.25, 0.2841], ["S", "2e", 0.7333, 0.25, 0.9491], ["S", "2e", 0.9478, 0.25, 0.6117]], "relaxed_in": "r²SCAN+rVV10", "starting_structure": "a calculated one from the Alexandria database"}, "values": {"host_band_gap_eV": 0.9, "stable_charges": [0, -2], "further_charges_may_be_stable": true, "transition_levels": [{"charges": "0/-2", "above_valence_band_eV": 0.32, "below_conduction_band_eV": 0.58}]}, "ground_state": {"method": "r²SCAN+rVV10", "program": "our DFT code", "energy_above_hull_meV_per_atom": 64, "magnetic_order": "none"}, "notes_on_the_results": {"notes": ["VASP then ran HSE06 on three of the defect's structures and on the perfect cell, with the atoms held. Those are the states that were stable in r²SCAN or might become so, and the hybrid hasn't tested any other charge. The valence-band top is the perfect cell's highest level, moved by r²SCAN's step from its k-point to the true top, and the gap of 0.9 eV is HSE06's by our DFT code.", "As the Fermi level rises through the gap, the defect's charge goes from 0 to −2. (0/−2) lies 0.32 eV above the valence-band top and 0.58 eV below the conduction-band bottom. It takes more than one electron at once (negative U), and there the charge −1 lies 0.19 eV higher. No positive state was found to be stable in the gap.", "Counting from the valence-band top, the study from r²SCAN+rVV10's energies, in the same gap, has (0/−2) at 0.24 eV.", "At a charge of 0, it has 2 Se at 2.40 Å, where Ge had 1 S at 2.51 Å and 2 Se at 2.53 Å (of which 1 S is now 3.28 Å away), and lies 0.4 Å off the site. At a charge of −2, it has 1 Se at 2.39 Å and 1 Ge at 2.52 Å, where Ge had 1 S at 2.51 Å and 2 Se at 2.53 Å (of which 1 Se is now 3.19 Å away and 1 S is now 3.27 Å away), and lies 0.6 Å off the site.", "The study in r²SCAN has this doubt. By a count of its electrons it could be a donor, but no run at a positive charge gave a state that is counted. r²SCAN's valence band lies above HSE06's, and may cover a donor level. So any level near that band may be wrong, and a positive charge may be stable.", "The remaining notes are on the crystal's structure and ground state.", "At its size, the gap in r²SCAN+rVV10 is typically 20 to 40% too narrow, by our tests, and can be under half the real one."], "on_the_method": {"known_error": "This sort of defect wasn't checked systematically, but donors' levels deeper than 0.1 eV were 0.3 eV from measured ones on average, and anion vacancies' 0.5 eV."}}, "run_times": {"this_property": ["Our DFT code, r²SCAN single point, 2 runs (12 atoms): 9 s (40 k-points) and 20 s (144 k-points) on 4 vCPUs (AMD EPYC).", "Our DFT code, r²SCAN single point with band energies (12 atoms, 100 k-points, bands at 148 k-points): 15 s on 16 vCPUs (AMD EPYC).", "Our DFT code, r²SCAN single point with band energies, 2 runs (12 atoms, 100 k-points): 17 s (bands at 22 k-points) and 17 s (bands at 30 k-points) on 4 vCPUs (AMD EPYC).", "Our DFT code, HSE06 single point with band energies (12 atoms, 70 k-points, bands at 6 k-points): 3.4 min on 16 vCPUs (AMD EPYC).", "Our DFT code, r²SCAN single point with band energies (12 atoms, 70 k-points, bands at 4 k-points): 19 s on 4 vCPUs (AMD EPYC).", "Our DFT code, r²SCAN DFPT Γ-point phonons, permittivity and Born charges with their ground state (12 atoms, 100 k-points, further k-points of its own for the field's response): 1.7 min on 16 vCPUs (AMD EPYC).", "pydefect, finite-size charge corrections, 19 runs: 2 to 4 s each on 4 vCPUs, summing to 49 s.", "Its runs, timed or not, include those on the perfect crystal, and the semilocal search for the defect's structures."]}}